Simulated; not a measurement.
{"formula": "Ni2B", "space_group": "I4/mcm", "property": "relaxed structure and ground state", "method": {"name": "revPBE+D3", "program": "dft", "in_general": "The crystal is relaxed with density functional theory in a plane-wave PAW code, using revPBE+D3, with spin. That is revPBE, a GGA functional, with the D3(BJ) correction for dispersion forces. DFT starts from a learned potential's guess (PET-MAD or PET-OMat) where that lies near the starting structure, and from the starting structure too where the guess goes far. A few collinear magnetic orders are tried wherever a moment survives, and the relaxation keeps the starting symmetry unless such an order lowers it. All this is at 0 K, for perfectly ordered crystals, without zero-point energy, spin–orbit coupling or a Hubbard U."}, "structure": {"cell": {"a": 4.912, "c": 4.184}, "sites": [["Ni", "8h", 0.1681, 0.6681, 0], ["B", "4a", 0, 0, 0.25]], "relaxed_in": "revPBE+D3", "starting_structure": "a measured one from the Crystallography Open Database", "before_relaxation": {"space_group": "I4/mcm", "cell": {"a": 4.991, "c": 4.247}, "sites": [["Ni", "8h", 0.1677, 0.6677, 0], ["B", "4a", 0, 0, 0.25]]}}, "values": {"volume_Å3_per_atom": 8.41, "density_g_per_cm3": 8.43, "formation_energy_eV_per_atom": -0.351, "band_gap_eV": 0.0, "magnetic_order": "none"}, "measured": ["Measured at an unlisted temperature: a = 4.991 Å and c = 4.247 Å (Havinga et al., Journal of the Less Common Metals, 1972; COD 1511265). The relaxed volume is 4.6% smaller. In the measured cell, the relaxed fractional coordinates put every atom within 0.01 Å of its measured place."], "notes_on_the_results": {"notes": ["Relaxed Ni₂B: space group I4/mcm, 6 atoms in the primitive cell, 8.41 Å³ per atom, 8.43 g/cm³", "Neighbours: Ni has 4 B at 2.11 Å and 11 Ni at 2.34 to 2.67 Å. B has 2 B at 2.09 Å and 8 Ni at 2.11 Å.", "Formation energy: −0.351 eV per atom, from ferromagnetic fcc Ni (space group Fm-3m) and α-rhombohedral B (space group R-3m).", "Magnetism: no moments. No lower state came from starting with parallel or opposed spins.", "Band gap (revPBE+D3): none, so it is a metal. The density of states at the Fermi level, averaged over about 0.1 eV, is 0.60 per eV per atom."]}, "run_times": {"this_calculation": ["revPBE+D3 single point, 12 runs: from 5 s (6 atoms, 9×9×9 k-mesh, light settings) to 16 s (12 atoms, 360 k-points, spin-polarised, light settings) on 4 vCPUs (AMD EPYC), summing to 1.9 min.", "revPBE+D3 relaxation (6 atoms, 9×9×9 k-mesh, 7 steps): 9 s on 4 vCPUs (AMD EPYC).", "revPBE+D3 single point with band energies (6 atoms, 864 k-points, bands at 349 k-points): 10 s on 4 vCPUs (AMD EPYC).", "s-dftd3, D3 dispersion energies at several volumes (6 atoms): 1 s on 4 vCPUs (AMD EPYC).", "Together these used 9.0 vCPU-minutes."]}}